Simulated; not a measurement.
{"fragment": "CH2CHI", "formula": "C2H3I", "face": "Ni(111)", "about": "Part of a network of reactions for the thermal atomic layer deposition of Ni on itself. The slab was cut from the crystal at rev-vdW-DF2's lattice (a = 3.497 Å), and is 6.1 Å thick, with its lowest 50% of atoms held. It's a magnet in rev-vdW-DF2, with up to 0.7 μB on an atom, and the learned potentials that proposed its structures take no spin. In rev-vdW-DF2's tests of this slab with Cl, CO and an adatom, a finer k-mesh than the energies' moved an energy of adsorption by up to 0.01 eV (0.8%), a wider cell (where the site was the same) by 0.007 eV (0.4%), and more held layers by 0.01 eV (0.6%), where the percentages are of those energies' mean size. r²SCAN+rVV10 makes the clean slab a stronger magnet than rev-vdW-DF2 does (0.81 μB an atom against 0.65), and can stand apart on it: counted from CH₄ and H₂, it puts a C atom 0.48 eV higher, against at most 0.13 on the pure metals without spin.", "method": "Plane-wave PAW DFT. rev-vdW-DF2 made the structures and vibrations, from starts that learned potentials proposed, and r²SCAN+rVV10, optB88-vdW and RPBE are single points on those structures. optB88-vdW is close kin to rev-vdW-DF2, so their agreement shows little, and RPBE has no dispersion, so it binds large fragments too weakly. A star marks what is adsorbed. Each fragment is alone in its cell on a clean face, where a film that grows is crowded and rough. Energies are electronic, with no zero-point energy unless they say so. The slab is Ni64, with its lowest 32 atoms held, in a cell of 0.85 nm² by 25 Å, with a dipole correction. Its k-mesh is 2×2 shifted for structures and 3×3 shifted for energies, which are extrapolated from a Gaussian smearing of 0.2 eV. Each energy had a search for lower electronic states. rev-vdW-DF2's also tested for a magnet, and the other methods have spin only where it found one. Free molecules and solids were relaxed in rev-vdW-DF2 too, in cells and meshes of their own, and each method has one cutoff for them and the slab. Atoms count as bonded within 1.22 times the sum of their covalent radii plus 0.1 Å, and hollows of different stacking aren't told apart. Wavenumbers are with the slab held still, so by the reduced mass the stretch of a bond to one of its atoms is too low, by up to about half where that atom is much the lighter.", "search": "The learned potential PET-MAD relaxed 112 starts, which were made by docking it at random sites. It then tried 64 changes to the lowest. Another learned potential relaxed 144 more starts. DFT relaxed 4 of the proposed structures.", "known_errors": ["Against 9 binding energies of H, O and small molecules on Ru, Rh and Ir, derived from measurements, the mean absolute error was 0.33 eV (29% of the mean size) in rev-vdW-DF2, 0.49 (43%) in r²SCAN+rVV10, 0.33 (29%) in optB88-vdW and 0.29 (25%) in RPBE. In rev-vdW-DF2, all of them were too strong. RPBE's error is mostly that of NH₃ and two alkanes, which it binds too weakly or not at all. In rev-vdW-DF2, 7 differences between them of over 0.2 eV (0.61 on average) were 25% off, and 100% had the right sign. So rev-vdW-DF2 missed our pass mark (0.2 eV and 25%, with differences under 50% off and 85% right in sign). Trends between faces are barely tested. No measured case had a halogen, a precursor or a large ligand, or was on Mo or a compound.", "A random 75 early fragments were searched again, about three times as hard and from another seed. In rev-vdW-DF2 that found a state over 0.1 eV lower (3% of a mean formation energy) in 6 of them, by at most 0.8 eV. The larger ones among them had had about 50 to 65 starts on PET-MAD, where later ones have 112."], "first_starts_that_became_something_else_on_PET-MAD": {"CH2CH* + I*": 111}, "outcome": "No minimum was found in which it stays whole. In rev-vdW-DF2 the lowest of its starts relaxed to CH2CH* + I*.", "run_times": ["a search for a fragment's poses with the learned potential PET-MAD (70 atoms): 809 s on 16 vCPUs (AMD EPYC).", "relaxations with a learned potential, and not DFT (70 atoms): 23 s on one shared H100.", "rev-vdW-DF2 relaxation of a slab, 5 runs (64 to 70 atoms): 78 to 1,067 s each on 16 vCPUs (AMD EPYC).", "rev-vdW-DF2 single point on a slab, with a search for lower electronic states, 2 runs (64 atoms): 123 to 237 s each on 16 vCPUs (AMD EPYC).", "r²SCAN+rVV10 single point on a slab, with a search for lower electronic states (64 atoms): 859 s on 16 vCPUs (AMD EPYC).", "optB88-vdW single point on a slab, with a search for lower electronic states (64 atoms): 463 s on 16 vCPUs (Intel Xeon).", "RPBE single point on a slab, with a search for lower electronic states (64 atoms): 187 s on 16 vCPUs (Intel Xeon)."]}